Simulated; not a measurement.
{"formula": "CsSm(CO3)2", "space_group": "C2/c", "property": "point defect", "of": {"defect": "Cl on O's site", "site": ["O", "8f", 0.0855, 0.3811, 0.0971]}, "method": {"name": "r²SCAN supercell at one k-point, searched from several starting structures in PBEsol, corrected for its size, and set against HSE06's band edges", "program": "VASP 6.6.1, with our DFT code for the band edges and the permittivity, and pydefect 0.10.1 for the correction"}, "notes": ["Aligned by the mean electrostatic potential, HSE06's valence-band top lies 0.86 eV below r²SCAN's, and its conduction-band bottom 0.42 eV above r²SCAN's, whose gap is 4.76 eV with the supercell's settings. The 4f electrons of Sm are held in the core, so any band edge, level or trapping that they would bring is left out. Unless it is said below, a deep level stays put while those edges move, so its depth changes by that edge's shift.", "The competing phases have Sm only as trivalent, so a real phase with another valence could raise the defect's least cost.", "The remaining notes are on the crystal's structure and ground state.", "Sm is calculated as trivalent, with its 4f electrons held in the core, so their moment and levels are left out. Its PAW file is pslibrary's, regenerated with an added f projector that was set by agreement with VASP.", "Sm's empty 4f level may really lie below the conduction band, and narrow the gap.", "The gap in r²SCAN is usually too narrow, unless a real 4f level lies inside it."], "caution": "Some of these results are doubtful; see the notes after them.", "values": {"host_band_gap_eV": 6.05, "stable_charges": [1, 0, -1], "transition_levels": [{"charges": "+1/0", "above_valence_band_eV": 3.35, "below_conduction_band_eV": 2.7}, {"charges": "0/-1", "above_valence_band_eV": 3.69, "below_conduction_band_eV": 2.35}], "formation_energy_with_fermi_level_at_valence_band_top_eV": {"+1": -0.06, "0": 3.29, "-1": 6.98}, "formation_energy_with_fermi_level_in_mid_gap_eV": 2.96, "growth_for_these_energies": {"favours_the_defect": "most", "chemical_potentials_from_elements_at_0_K_eV": {"Cl": -1.66, "O": -2.05}, "in_equilibrium_with": ["elemental C", "solid Sm₂(CO₃)₃ (structure by analogy)", "solid CO₂ from the Materials Project", "solid CsCl from the Materials Project"]}, "unpaired_electrons": {"+1": 0, "0": 1, "-1": 0}, "capture_of_a_carrier": {"charge_before": 0, "captures": "hole", "zero_phonon_line_eV": 3.35, "relaxation_energy_eV": 2.54, "mean_phonon_energy_meV": 71, "huang_rhys_factor": null, "classical_barrier_to_nonradiative_capture_eV": 0.07, "emission_peak_if_radiative_eV": null, "emission_width_at_300_K_eV": null}}, "structure": {"cell": {"a": 9.132, "b": 9.396, "c": 7.411, "beta": 111.13}, "sites": [["Cs", "4e", 0, 0.1, 0.25], ["Sm", "4e", 0, 0.5951, 0.25], ["C", "8f", 0.2207, 0.3739, 0.2401], ["O", "8f", 0.0855, 0.3811, 0.0971], ["O", "8f", 0.1779, 0.2202, 0.753], ["O", "8f", 0.2438, 0.4671, 0.3742]], "relaxed_in": "r²SCAN", "starting_structure": "a calculated one from the Alexandria database"}, "ground_state": {"method": "r²SCAN", "program": "our DFT code", "energy_above_hull_meV_per_atom": 13, "magnetic_order_without_4f_moments": "none"}, "notes_on_the_results": {"notes": ["Charges from +1 to −1 were calculated, in a supercell of 80 atoms whose images lie 9.5 Å apart. There, at one mean-value k-point, away from Γ, VASP relaxed 13 defect structures with PBEsol, and then, with r²SCAN, the best at each charge that the defect held. A relaxation stops, often at its first step in the second functional, once it is predicted to gain under 4 meV more in the first or 8 meV in the second, and that gain is counted. One that runs out of steps may have up to 50 meV left. The size correction (after Kumagai and Oba) uses a static permittivity of 7.7 to 8.0 by axis. Of three sites it is on the one that is lowest at a charge of +1, by 0.03 and 0.28 eV in PBEsol. Its other charges were started only there, and on another site its levels may differ.", "At a charge of +1, it has 1 C at 1.85 Å, where O had 1 C at 1.31 Å, and lies 0.6 Å off the site. At a charge of 0, with one unpaired electron and 53% of the atoms' spin on one C, it has 2 Sm at 2.66 to 2.84 Å, 2 C at 2.68 to 3.10 Å, 5 O at 2.92 to 3.10 Å and 1 Cs at 3.09 Å, where O had 1 C at 1.31 Å, 5 O at 2.20 to 3.21 Å, 2 Sm at 2.41 to 2.56 Å and 1 Cs at 3.08 Å, and lies 0.8 Å off the site, and one C atom has moved 0.9 Å away from the defect's site. At a charge of −1, it has 2 Sm at 2.78 to 2.86 Å, 8 O at 2.85 to 3.35 Å, 4 C at 2.87 to 3.20 Å and 2 Cs at 3.22 to 3.32 Å, where O had 1 C at 1.31 Å, 3 O at 2.20 to 3.18 Å, 2 Sm at 2.41 to 2.56 Å and 1 Cs at 3.08 Å, and lies 2.1 Å off the site, and one O atom has moved 1.3 Å off its site.", "At a charge of 0 the defect can capture a hole from the valence-band top, which frees 3.35 eV. The atoms then move, by 7.2 amu^½ Å in mass-weighted distance, and give 2.54 eV to phonons, so the emission peaks at 0.81 eV. Of that relaxation, 0.35 eV is the correction for the cell's size, mostly for the ions' polarisation beyond it. The motion and its forces are only those within the cell. By the forces that set off that motion, the phonons' mean energy is 71 meV, and so the Huang–Rhys factor is 36. That makes the band 1.00 eV wide at half its height in the cold, and 1.06 eV at 300 K. The two states' parabolas cross 0.07 eV up, which is the classical barrier to capture without light. Any error in HSE06's gap passes into these energies. Stiff modes rule the phonons' mean energy, and far softer ones the atoms' motion, so that Huang–Rhys factor can't be trusted. By these energies so much of what the capture frees goes to phonons that it would hardly give light, so its peak and width are only for information. The hole is taken from its band's edge, though by this method it first traps itself in this crystal, by 0.92 eV, which would lower the zero-phonon line by as much. In our tests in GaN, this method's emission peaks were 0.15 to 0.9 eV too low.", "Cl₂ and O₂ are taken as no richer than at 1000 K and 1 bar, and all else is at 0 K. With the Fermi level less than 0.06 eV above the valence-band top its energy is below zero, so it would form until it had pushed the Fermi level back. The supercell's shape and volume were held, and the strain around this Cl reaches its images, so the formation energies may be too high or too low.", "At a charge of −1 it has moved so far that it is really an interstitial beside a vacancy. Only the nearest neighbours are listed, so longer bonds may be left out. HSE06 often makes so wide a gap too narrow, by a few tenths of an eV or, in the widest, by over 2 eV, so levels may lie further from one edge or both than is given, and one just inside the true gap may be missed. The edges' error also passes into the formation energies of charged states, and of those with a shallow or localised carrier.", "The remaining notes are on the crystal's structure and ground state.", "The crystal lies 13 meV per atom above another structure of this formula, one built by analogy with a form of CsPrC₂O₆, in space group P-1."], "on_the_method": {"known_error": "Twenty donors' levels were 0.15 eV from measured ones on average, but the seven deeper than 0.1 eV were 0.4 off and the worst 1.4; formation energies were 0.5 eV off for Schottky and Frenkel pairs, nearly all in halides, and a like calculation of neutral oxygen vacancies was 0.8 eV off."}}, "run_times": {"this_property": ["Our DFT code, r²SCAN single point (20 atoms, 36 k-points): 16 s on 4 vCPUs (Intel Xeon).", "Our DFT code, HSE06 single point with band energies (20 atoms, 18 k-points, bands at 1 k-point): 37 s on 16 vCPUs (AMD EPYC).", "Our DFT code, r²SCAN single point with band energies (20 atoms, 63 k-points, bands at 4 k-points): 33 s on 4 vCPUs (Intel Xeon).", "Our DFT code, r²SCAN DFPT Γ-point phonons, permittivity and Born charges with their ground state (20 atoms, 36 k-points): 3.6 min on 16 vCPUs (AMD EPYC).", "pydefect, finite-size charge corrections, 15 runs: 2 to 4 s each on 4 vCPUs, summing to 40 s.", "Its runs, timed or not, include those on the perfect crystal, and any on an element, but not those behind its hull of competing phases."]}}